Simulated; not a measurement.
{"formula": "KPu2Br5", "space_group": "Immm", "property": "magnetic ground state among collinear orders", "method": {"name": "r²SCAN+rVV10", "program": "dft", "known_error": "On compounds of Ce, Yb and the actinides in our tests, it told rightly whether a magnet has a net moment or is an antiferromagnet in 29 of 41, and gave moments to 30 of 43 that have no magnetic order."}, "notes": ["The moments are spins alone, and a site's is that within a sphere whose radius is about 0.4 of its atom's shortest bond.", "The values with spin–orbit coupling rest on a further run, with no atom moved and the spins started along c. All the others leave it out. A small change in an actinide's spin doesn't show that the coupling matters little.", "A partly filled 5f shell has several states in r²SCAN, and a calculation can end in one that is up to 0.1 eV per atom above the lowest, with another gap and another ranking of the magnetic orders. In our tests, r²SCAN put plutonium's dihalides, Pu₂Cl₅ and Pu₂Br₅ 50 to 150 meV per atom below mixtures of the metal and the trihalide. That is doubtful, since a study of the phase diagram of Pu and PuCl₃ found no lower chloride (Los Alamos report LADC-5728).", "The moments on plutonium are the spins alone, without the orbital moment, which opposes the spin and is usually as large or larger. The real moments on plutonium, and their order, may be quite different, or they may vanish. With five 5f electrons plutonium's real moment is about 1 μB at most, and with six it is zero, so a larger spin here doesn't mean a larger real moment.", "r²SCAN puts the filled 5f levels of plutonium too high and the empty ones too low, so the real gap may be much wider than r²SCAN's, as it was by 1.5 to 2 eV in our tests of three dioxides.", "With spin–orbit coupling a gap in r²SCAN+rVV10 is usually too narrow, so it needn't be nearer the real one than the gap without."], "caution": "Some of these results are doubtful; see the notes after them.", "structure": {"cell": {"a": 3.875, "b": 8.143, "c": 15.319}, "sites": [["K", "2a", 0, 0, 0], ["Pu", "4j", 0.5, 0, 0.3098], ["Br", "2d", 0.5, 0, 0.5], ["Br", "8l", 0, 0.2837, 0.3534]], "relaxed_in": "r²SCAN+rVV10", "starting_structure": "a calculated one from the Alexandria database"}, "values": {"magnetic_order": "antiferromagnetic", "kind_of_order_is_decided_in_this_method": false, "net_moment_μB_per_formula_unit": 0.0, "site_moments_μB": {"Pu": [5.32, -5.32]}, "with_spin_orbit": {"sizes_of_spin_moments_μB": {"Pu": 5.14}}, "without_it_on_the_same_k_points": {"sizes_of_spin_moments_μB": {"Pu": 5.32}}, "list_of_orders": [{"order": "the ground state's order (spins opposed in none of the Pu–Pu pairs at 3.87 Å, half at 4.87 Å and all at 5.83 Å)", "energy_meV_per_magnetic_atom": -1.0}, {"order": "spins opposed in none of the Pu–Pu pairs at 3.87 Å, half at 4.87 Å and none at 5.83 Å", "energy_meV_per_magnetic_atom": -0.9}, {"order": "parallel spins", "energy_meV_per_magnetic_atom": 0}, {"order": "spins opposed in none of the Pu–Pu pairs at 3.87 Å, none at 4.87 Å and all at 5.83 Å", "energy_meV_per_magnetic_atom": 2.2}]}, "ground_state": {"method": "r²SCAN+rVV10", "program": "dft", "energy_above_hull_meV_per_atom": 15}, "notes_on_the_results": {"notes": ["By their coarse meshes of k-points, the list's energies can be several meV off.", "The magnetic order is undecided, since the lowest states are too close to rank with confidence. One of them has a net moment of 12.0 μB per formula unit, and the values are for another. Spins are parallel out to 3.87 Å, and opposed in half of the Pu–Pu pairs at 4.87 Å and in all at 5.83 Å. The spins form (011) layers 2.7 to 4.5 Å apart, two up and two down. The pairs that Br bridges at over 140° are Pu–Br–Pu at 5.83 Å (180°), all opposed.", "This is the lowest state found from 15 collinear starts. The list's distances and energies, per Pu, are from rougher runs with fewer k-points, on the structure relaxed from parallel spins. With the full k-points, and relaxed only where that promised a gain, this state lies 0.7 meV per Pu below parallel spins. Relaxing this order promised next to no gain, so its structure is the one to which the parallel start relaxed. The gap depends on the order: in r²SCAN+rVV10 and on the same k-points, another state, with a net moment of 12.0 μB per formula unit, has a gap that is 0.12 eV narrower. The list leaves out further states, from +4.5 up."]}}